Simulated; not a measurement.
{"formula": "Sc3TeS", "space_group": "P2_1/m", "property": "optical response and colour of a metal", "method": {"name": "r²SCAN", "program": "dft", "known_error": "In our tests on 21 metals, its reflectance near 633 nm missed the measured one by 4 percentage points in the median, but by 19 to 28 in copper, TiN and AuAl₂, and in an earlier test by 38 in VN."}, "notes": ["The spectrum is that of independent particles, without local fields or spin–orbit coupling. The free electrons' damping isn't calculated, but taken as 0.1 eV. The transitions between bands are smeared by 0.1 eV, and their lifetimes, which would smooth peaks and dips, are left out.", "A reflectance is a flat surface's at normal incidence, and the colour is that of its mirror reflection in daylight. They and ε are means over polarisations. The film is free-standing and has that mean ε, and the sunlight is AM1.5G. The sphere is far smaller than the wavelength, and a value for a range is a mean over photon energy.", "The lowest plasmon is taken as the first energy at which ε₁ rises through zero with an ε₂ under 2, or under 5 if that zero is sharp. The strongest peak of energy loss can lie far higher. Over 8 eV ε₁ often grazes zero, so the plasmon can be many eV wide, and another zero could have counted. Its energy hasn't been tested against measurement."], "values": {"unscreened_plasma_energy_of_free_electrons_eV": 2.27, "least_unscreened_plasma_energy_over_polarisations_eV": 1.75, "polarisation_of_plasmon_and_onset": "in the direction in which the crystal conducts best", "lowest_plasmon_eV": 17.63, "interband_onset_eV": null, "reflectance_percent": {"450 nm": 35, "550 nm": 44, "633 nm": 48, "650 nm": 49}, "permittivity_at_633_nm": {"ε1": -1.3, "ε2": 12}, "interband_ε2": {"0.5 eV": 45, "0.75 eV": 31, "1 eV": 23, "1.25 eV": 21, "1.5 eV": 19, "2 eV": 12, "3 eV": 7.0, "5 eV": 6.9}, "plasmonic_quality_−ε1/ε2_at_633_nm": 0.11, "colour_CIELAB": {"L*": 72, "a*": 0, "b*": 9, "C*": 9}, "sunlight_absorbed_by_an_opaque_piece_percent": 51, "daylight_through_a_10_nm_film_percent": 39, "width_of_hyperbolic_range_eV": 0.0, "absorption_of_a_small_sphere_in_water_um2_per_um3": {"400 to 700 nm": 24, "700 to 1350 nm": 7.4}, "mean_interband_ε2_from_800_to_2500_nm": 26}, "structure": {"cell": {"a": 6.282, "b": 3.847, "c": 8.806, "beta": 94.4}, "sites": [["Sc", "2e", 0.0145, 0.25, 0.1626], ["Sc", "2e", 0.1998, 0.25, 0.5856], ["Sc", "2e", 0.5209, 0.25, 0.1567], ["Te", "2e", 0.7088, 0.25, 0.6597], ["S", "2e", 0.2373, 0.25, 0.9231]], "relaxed_in": "r²SCAN", "starting_structure": "a calculated one from the Alexandria database"}, "ground_state": {"method": "r²SCAN", "program": "dft", "energy_above_hull_meV_per_atom": 94, "magnetic_order": "none"}, "notes_on_the_results": {"notes": ["The free electrons' plasma energy is 2.27 eV (2.8 along b, 2.2 at 5° from a and 1.7 nearly perpendicular to the ab plane). The plasmon is given for light polarised in the direction in which the crystal conducts best. That polarisation's ε₁ first rises through zero at 1.99 eV, but with an ε₂ of 9.5 that is too damped to count as a plasmon. The lowest zero that is sharp, or has little loss, is the plasmon at 17.63 eV.", "Up to 8 eV, the mean ε₂ of the transitions between bands has a local peak of 8.2 at 6.0 eV. For light polarised in the direction in which the crystal conducts best, the ε₂ of the transitions between bands is already over 1 at 0.3 eV, the lowest energy that is looked at, so no onset is given. A clear window, in which it stays under 1 just above the plasmon, is looked for only where the plasmon lies under 5 eV.", "At 633 nm, depending on the polarisation, the reflectance runs from 42 to 52%, a contrast of 10 points.", "The absorption of a small sphere of it in water has no strong, clear peak between 0.5 and 5 eV. The sphere's plasmon needs ε₁ near −3.5 and a small ε₂.", "From 0.3 eV, the lowest energy that is looked at, to 1.62 eV, ε₁ is negative for one polarisation and positive for another, and that is the widest of several such stretches. But to count as hyperbolic it has to be larger in size than ε₂ in both, and no such range is 0.05 eV wide. Within that stretch it comes nearest at 0.77 eV, where ε is −15 + 28i along b and 14 + 26i at 6° from c."]}, "run_times": {"this_property": ["r²SCAN single point with independent-particle optics (10 atoms, 294 k-points, 91 empty bands): 20 min on 16 vCPUs (AMD EPYC)."]}}